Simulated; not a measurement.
{"material": "amorphous Ga₀.₉Si₀.₁O₁.₅₅ on GaN", "family": "amorphous insulators on GaN and silicon carbide", "design": {"channel": "GaN", "host": "Ga", "guest": "Si", "share": 0.1, "nitrogen": 0}, "what": "band alignment of amorphous Ga₀.₉Si₀.₁O₁.₅₅ on GaN(0001)", "method": "The line-up is the mean of 10 stacks in r²SCAN, and the insulator's edges are the median of 6 vibrating cells in dielectric-dependent PBE0. All were quenched with the learned potential PET-MAD. The channel's edges are HSE06's, with spin–orbit coupling. The code is our DFT code, but for the channel's lattice and spin–orbit shift and the permittivity, which are VASP's. The interfaces are abrupt, with no interlayer. A stack has a gap if r²SCAN gives it over 0.3 eV at its one k-point. The others are averaged in, and the barriers are unsound if they are the majority. The optical permittivity is from r²SCAN in VASP.", "check_against_measurements": {"summary": "Barriers for holes were compared with 18 photoemission values from three groups, mostly of simple oxides on GaN. A change of insulator within one group's values was 0.63 eV off, against 1.03 eV for predicting no change, but among the metal oxides alone it was hardly better than predicting no change. Barriers for electrons failed the same check (1.6 eV off, no better than no change), and oxynitrides, the interface's own dipole and the other properties are unchecked.", "properties": {"barrier for holes": {"bar": "missed, with an error in a change of 0.63 eV, where 0.5 was allowed and predicting no change gives 1.03", "least_change_taken_as_resolved": "0.65 eV"}}, "failed": {"barrier for electrons": "an error in a change of 1.63 eV, against a bar of 0.50 and 1.60 for predicting no change"}}, "known_limit": "Against 12 measured cases on GaN and SiC, ten of this method's conduction edges were within about 0.8 eV, as often high as low. MgO's was about 3 eV too low, and that of an oxide of Al and Ti 1.5 eV too high. So a change in the barrier for electrons between insulators was no better than predicting none.", "caveats": ["By our own rule, a cell is partly crystallised if its cations' strongest Bragg peak is over half a perfect crystal's. Glassy ones have 0.15 to 0.4 of it, and some lie between.", "The hybrid's gaps of these glasses can miss those of real films by about 2 eV either way. Silica's is 9.9 eV against a measured 8.9 (Afanas'ev and Stesmans, 2000), and MgO's barriers on GaN are 2.3 eV for holes and 0.1 for electrons, against a measured 1.2 and 2.8 (Supardan and colleagues, 2019)."], "against_photoemission": "This very pair wasn't compared. In the check's Ga₂O₃ on GaN, the insulator's conduction edge over the channel's valence edge is 0.38 eV below one group's measured value, and the barrier for holes is within 0.1 eV of one group's measured value. This design may miss by another amount.", "percent_of_stacks_with_a_gap": 100.0, "channel_gap_ev": 3.154, "values": {"electron_barrier_ev": 0.651, "hole_barrier_ev": 1.359, "insulator_gap_ev": 5.164, "density_g_cm3": 4.501, "optical_permittivity": 3.117}, "standard_errors_of_sampling": {"electron_barrier_ev": 0.109, "hole_barrier_ev": 0.119, "insulator_gap_ev": 0.106, "density_g_cm3": 0.07, "optical_permittivity": 0.043}, "partly_crystallised_but_counted_with_the_rest": {"stacks": "0 of 10", "cells_of_the_glass": "0 of 6"}, "definitions": "The barrier for holes is the channel's valence edge less the insulator's, and that for electrons is the insulator's conduction edge less the channel's. By our own rule, the glass's valence edge passes over one filled level for every 20 anions, which in oxides usually puts it 0.2 to 0.7 eV under the highest, and with nitrogen can put it further. Its conduction edge passes over up to as many empty levels that are spread over fewer than ten atoms.", "run_times": ["r²SCAN and HSE06 on the channel's crystal in our DFT code (4 atoms): 11 s on 16 vCPUs (Intel Xeon).", "melt, quench and vibrations of the glass with PET-MAD, 6 runs (125 atoms): 2,671 to 3,158 s each on 4 vCPUs (AMD EPYC).", "r²SCAN relaxation of the glass in our DFT code, 6 runs (125 atoms): 157 to 601 s each on 16 vCPUs (AMD EPYC, Intel Xeon).", "levels of the glass in our DFT code, once with HSE06 and twice with dielectric-dependent PBE0, 6 runs (125 atoms): 372 to 672 s each on 16 vCPUs (AMD EPYC).", "melt and quench of the insulator on the channel with PET-MAD, 10 runs (307 atoms): 683 to 2,522 s each on 16 vCPUs (AMD EPYC, Intel Xeon).", "r²SCAN relaxation of the stack in our DFT code, 10 runs (397 atoms): 315 to 1,356 s each on 16 vCPUs (AMD EPYC, Intel Xeon)."]}